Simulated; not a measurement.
{"formula": "BaLa2Ag", "space_group": "P4mm", "property": "relaxed structure and formation energy", "method": {"name": "r²SCAN", "program": "dft", "known_error": "On alloys and other crystals with few anions or none in our tests, it missed measured formation enthalpies by 0.05 eV per atom and volumes by 1.5% on average. Its competing phases and elements may have used any of our builds. Put on one zero, their energies agreed within 0.13 meV per atom in nine of ten, but about one magnetic run in fifty ended in another state."}, "notes": ["A learned potential took the relaxation's first steps, and DFT finished it. No distortion of lower symmetry was looked for, except any that an order of spins or orbitals brings, so the crystal may be unstable against one.", "The hull is built from a list of measured and predicted phases of these elements, in the same method. Most of those were relaxed by a learned potential and then loosely by DFT, which in a few left the potential's cell as it was.", "In our tests the cohesive energies of 22 transition metals missed by 0.4 eV per atom on average, and a compound carries its elements' errors in proportion.", "The states at the Fermi level are averaged over about 0.1 eV.", "A label such as La1 counts that element's sites, in the structure's order.", "The formation energy is relative to bcc Ba, double hcp La and fcc Ag.", "Our list of phases has no other structure of this formula, so none was compared.", "r²SCAN can give a metal moments that are too large, or that the real one lacks, and can choose the wrong order."], "caution": "Some of these results are doubtful; see the notes after them.", "values": {"formation_energy_eV_per_atom": -0.084, "energy_above_hull_meV_per_atom": 52, "cohesive_energy_eV_per_atom": 3.28, "band_gap_eV": 0.0, "states_at_fermi_level_per_eV_per_atom": 0.86, "unenhanced_sommerfeld_coefficient_mJ_per_K2_per_mol_of_atoms": 2.02, "density_g_per_cm3": 5.74, "volume_Å3_per_atom": 37.8, "magnetic_order": "ferromagnetic", "kind_of_order_is_decided_in_this_method": false, "net_moment_μB_per_formula_unit": 1.29, "dimensions_of_bonding": 3, "is_polar": true, "nearest_neighbours_Å": {"La–Ag": 3.22, "Ba–Ag": 3.58, "La–La": 3.71}, "neighbours": {"Ba": "4 Ag at 3.58 Å, 5 La (1 at 3.90 and 4 at 4.45 Å) and 4 Ba at 3.92 Å", "La1": "4 Ag at 3.22 Å, 8 La (4 at 3.71 and 4 at 3.92 Å) and 1 Ba at 3.90 Å", "La2": "8 La (4 at 3.71 and 4 at 3.92 Å), 1 Ag at 4.10 Å and 4 Ba at 4.45 Å", "Ag": "5 La (4 at 3.22 and 1 at 4.10 Å), 4 Ba at 3.58 Å and 4 Ag at 3.92 Å"}, "energy_above_that_mixture_meV_per_atom": 52}, "structure": {"cell": {"a": 3.92, "c": 9.839}, "sites": [["Ba", "1a", 0, 0, 0], ["La", "1a", 0, 0, 0.3965], ["La", "1b", 0.5, 0.5, 0.6468], ["Ag", "1b", 0.5, 0.5, 0.2304]], "relaxed_in": "r²SCAN", "before_relaxation": {"source": "a calculated one from the Alexandria database", "space_group": "P4mm", "cell": {"a": 3.947, "c": 9.467}, "sites": [["Ba", "1a", 0, 0, 0], ["La", "1a", 0, 0, 0.4127], ["La", "1b", 0.5, 0.5, 0.6635], ["Ag", "1b", 0.5, 0.5, 0.2378]]}}, "notes_on_the_results": {"notes": ["The magnetic order is undecided, since the lowest states are too close to rank with confidence."]}, "run_times": {"relaxation_and_ground_state": ["The learned potential PET-MAD, first guess at the structure, which DFT may not use (4 atoms): 9 s on 4 vCPUs (AMD EPYC).", "r²SCAN single point, 8 runs: from 10 s (4 atoms, 256 k-points, light settings) to 2.0 min (8 atoms, 128 k-points, spin-polarised, light settings) on 4 vCPUs, summing to 6.0 min.", "r²SCAN single point, 2 runs (16 atoms, spin-polarised, light settings): 35 s (81 k-points) and 1.9 min (98 k-points) on 16 vCPUs (AMD EPYC).", "r²SCAN relaxation, 2 runs (4 atoms, 256 k-points, spin-polarised): 55 s (2 steps) and 98 s (8 steps) on 4 vCPUs (AMD EPYC).", "r²SCAN relaxation, 3 runs (spin-polarised): from 49 s (4 atoms, 1,440 k-points, 4 steps) to 2.0 min (8 atoms, 784 k-points, 5 steps) on 16 vCPUs (AMD EPYC), summing to 3.8 min.", "r²SCAN single point, 2 runs (8 atoms, 128 k-points, spin-polarised, light settings): 81 s to 2.0 min each on 4 vCPUs (AMD EPYC).", "r²SCAN single point with band energies (4 atoms, 1,568 k-points, bands at 156 k-points, spin-polarised): 39 s on 16 vCPUs (AMD EPYC).", "Together these used 2.7 vCPU-hours."]}}